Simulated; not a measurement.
{"formula": "Co6GaAl5", "space_group": "Cmmm", "property": "surface energy and work function", "of": {"face": "(0 0 1)", "terminations": ["3 Co, with 3 Al at 1.41 Å beneath it as cut", "GaAl2, with 3 Co at 1.41 Å beneath it as cut"]}, "method": {"name": "r²SCAN on a slab", "program": "dft", "known_error": "In our r²SCAN tests on four faces of Fe and Ni, work functions were 0.25 to 1.0 eV too low, and Fe's mean surface energy matched measurement; other magnets' are untested."}, "notes": ["The surface stress is rough: in our test on one face of a metal, it went from 0.8 to 1.9 N/m with the mesh and the thickness.", "The moments are sizes, for each element's outermost atoms, however deep those lie. Each is within a sphere whose radius is about 0.4 of its atom's shortest bond, so a change in that bond at the face changes the value by that alone.", "The slab's two sides differ, so its energy and stress are their means, and any pair of numbers is in the order of the terminations.", "The slab is bare and stoichiometric. A learned potential (PET-OMat) chose its cut and starting positions, from which r²SCAN relaxed it, with its middle held. A reconstruction may have been missed, and no other thickness was tried.", "The remaining notes are on the crystal's structure and ground state.", "r²SCAN can give a metal moments that are too large, or that the real one lacks, and can choose the wrong order."], "caution": "Some of these results are doubtful; see the notes after them.", "structure": {"cell": {"a": 4.032, "b": 12.099, "c": 5.622}, "sites": [["Co", "4k", 0, 0, 0.2498], ["Co", "8n", 0, 0.3334, 0.2501], ["Ga", "2b", 0.5, 0, 0], ["Al", "2c", 0.5, 0, 0.5], ["Al", "4i", 0, 0.1678, 0], ["Al", "4j", 0, 0.1669, 0.5]], "relaxed_in": "r²SCAN", "starting_structure": "a calculated one from the Alexandria database", "slab": {"atoms": 48, "thickness_A": 11.2, "surface_cell": {"a": 6.32, "b": 8.06, "gamma": 73.1}}}, "values": {"mean_surface_energy_J_per_m2": 2.74, "work_function_eV": [4.37, 3.77], "mean_tensile_surface_stress_averaged_over_directions_N_per_m": 3.6, "outer_atoms_move_out_from_slab_middle_A": [{"Co": 0.16}, {"Ga": 0.04, "Al": -0.03}], "moment_within_spheres_of_topmost_atoms_μB": [{"Co": 1.73}, {"Co": 0.89}], "their_moment_within_spheres_in_the_crystal_μB": [{"Co": 0.63}, {"Co": 0.63}]}, "ground_state": {"method": "r²SCAN", "program": "dft", "energy_above_hull_meV_per_atom": 0, "magnetic_order": "antiferromagnetic"}, "notes_on_the_results": {"notes": ["The slab was started in the crystal's magnetic order, and no other was tried, but the spins of some Co atoms near a face turned over.", "The cut breaks 32.8 Co–Al (2.45 to 2.47 Å), 16.4 Co–Ga (2.46 Å), 12.3 Co–Co (2.81 Å), 8.2 Al–Al (2.81 Å) and 4.1 Ga–Al (2.81 Å) bonds per nm², for the two new faces together.", "Another cut of this face gives 2.89 J/m².", "The remaining notes are on the crystal's structure and ground state.", "In its magnetic order, a distortion strains the crystal by up to 1.5%, which is averaged out in the structure that is given."]}, "run_times": {"this_property": ["The learned potential PET-OMat, first guess at the structure, which DFT may not use (24 atoms): 8 s on 4 vCPUs (AMD EPYC).", "The learned potential PET-OMat, screening and relaxations of candidate slabs, 4 runs: from 43 s (at most 96 atoms, 1 face) to 2.8 min (at most 96 atoms, 10 faces) on 16 vCPUs, summing to 5.8 min.", "r²SCAN relaxation in a fixed cell, 6 runs (spin-polarised, cell with vacuum, 5 steps): from 92 s (48 atoms, 35 k-points) to 18 min (72 atoms, 25 k-points) on 16 vCPUs (Intel Xeon), summing to 46 min.", "r²SCAN single point, 9 runs (spin-polarised): from 46 s (24 atoms, 770 k-points) to 16 min (72 atoms, 49 k-points, cell with vacuum) on 16 vCPUs, summing to 62 min.", "Together these used 30 vCPU-hours.", "These runs were for 6 cuts of its faces together."]}}